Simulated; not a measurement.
{"formula": "V3Co3Ga2", "space_group": "Pn-3m", "property": "plasma frequency and Fermi velocity", "method": {"name": "r²SCAN", "program": "The DFT code and BoltzTraP2 26.3.1", "known_error": "In our tests on 28 metals, its plasma frequencies missed the measured ones by 13% in the median and were mostly too high, most of all in the magnets Fe and FeSn, at 1.7 and 2.6 times the measured."}, "notes": ["BoltzTraP2 interpolated the bands from 280 irreducible k-points. The sums over the Fermi surface are at 300 K, without spin–orbit coupling. The plasma frequency is Drude's, unscreened. All electrons are taken to have one mean free path λ, which isn't calculated. Correlations that make electrons heavier are left out.", "These are the figures of the magnetic order that is given, and can change much with that order.", "The remaining notes are on the crystal's structure and ground state.", "r²SCAN puts the magnetic metals Cr, Fe and Co too low in energy beside many of their compounds, so one that has been made can seem unstable, most of all where that element is among its competing phases.", "r²SCAN can give a metal moments that are too large, or that the real one lacks, and can choose the wrong order."], "structure": {"origin_choice": 2, "cell": {"a": 5.777}, "sites": [["V", "2a", 0.25, 0.25, 0.25], ["V", "4b", 0, 0, 0], ["Co", "6d", 0.25, 0.75, 0.75], ["Ga", "4c", 0.5, 0.5, 0.5]], "relaxed_in": "r²SCAN", "starting_structure": "a calculated one, made by putting other elements into a structure from the Materials Project or the Crystallography Open Database and relaxing it with the learned potential PET-OMat"}, "values": {"plasma_frequency_eV": 2.87, "rms_fermi_velocity_1e5_m_per_s": 2.69, "resistivity_times_mean_free_path_1e-16_ohm_m2": 17.6, "spin_polarisation_of_current_percent": 34}, "ground_state": {"method": "r²SCAN", "program": "dft", "energy_above_hull_meV_per_atom": 51, "magnetic_order": "ferrimagnetic"}, "notes_on_the_results": {"notes": ["The mean plasma frequency is 2.35 eV for the majority spin and 1.65 eV for the minority spin, which add in squares. In these sums the two spins have 0.32 and 0.20 states per eV and atom, with root-mean-square velocities of 2.80 and 2.49 × 10⁵ m/s. With one relaxation time, the current's spin polarisation is 34%, in favour of the majority spin."]}, "run_times": {"this_property": ["r²SCAN single point with band energies, 7 runs (16 atoms, 432 k-points, spin-polarised): from 15 s (bands at 28 k-points) to 62 s (bands at 320 k-points) on 16 vCPUs, summing to 4.5 min.", "BoltzTraP2, band interpolation and Boltzmann transport, 4 runs (16 atoms): from 5 s (21 bands, 28 irreducible k-points) to 7 s (22 bands, 280 irreducible k-points) on 4 vCPUs (AMD EPYC), summing to 23 s.", "Together these used 74 vCPU-minutes."]}}